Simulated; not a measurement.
{"formula": "TaIr3", "space_group": "Pm-3m", "property": "electric field gradients and quadrupole couplings", "method": {"name": "r²SCAN", "program": "dft", "known_error": "These runs use's own PAW data, which differ from the ground state's."}, "notes": ["The gradients are for atoms at rest. Vzz is the tensor's principal value of largest size. A coupling is the size of eQVzz/h, for the isotope's tabulated quadrupole moment Q (Stone, IAEA, INDC(NDS)-0833, 2021).", "Spin–orbit coupling is left out, which can move the gradients at and beside Ta and Ir. In our tests it moved some heavy elements' by next to nothing, and Bi's in Bi₂Se₃ by over half."], "values": {"sites": {"Ta": {"Vzz_1e21_V_per_m2": 0.0}, "Ir": {"Vzz_1e21_V_per_m2": -1.51, "asymmetry": 0.0, "Vzz_axis": "along ⟨100⟩", "isotope": "191Ir", "quadrupole_coupling_size_MHz": 29.7, "highest_NQR_line_MHz": 14.9}}}, "structure": {"cell": {"a": 3.898}, "sites": [["Ta", "1a", 0, 0, 0], ["Ir", "3c", 0, 0.5, 0.5]], "relaxed_in": "r²SCAN", "starting_structure": "a measured one from the Crystallography Open Database"}, "ground_state": {"method": "r²SCAN", "program": "dft", "energy_above_hull_meV_per_atom": 0, "magnetic_order": "none"}, "notes_on_the_results": {"notes": ["Among the atoms of Ir, Vzz lies along 3 different directions.", "By Löwdin's projections in the DFT code, Ir's d orbitals hold 7.90 electrons, and dxy + dx²−y² − (dxz + dyz)/2 − dz² is +0.03, with z along the axis of Vzz. These counts move charge from anions to cations, so they compare only between sites with like neighbours, and to about 0.03 electron. A positive imbalance makes Vzz more positive, but uneven p orbitals, which aren't counted, often outweigh it.", "The gradient at Ir is less sure than the known error says."]}, "run_times": {"this_property": ["r²SCAN single point with electric field gradients (4 atoms, 16,000 k-points): 78 s on 4 vCPUs (Intel Xeon).", "r²SCAN single point with electric field gradients on a coarser k-mesh as a check (4 atoms, 6,912 k-points): 42 s on 4 vCPUs (Intel Xeon).", "r²SCAN single point (4 atoms, 3,456 k-points): 9 s on 4 vCPUs (AMD EPYC).", "Together these used 8.6 vCPU-minutes."]}}